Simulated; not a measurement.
{"material": "amorphous SiO₂/largely crystalline HfO₂ with an oxide layer of 75% La and 25% Ac", "family": "dipole layers between amorphous silica and largely crystalline hafnia", "design": {"dopant": "Ac", "codopant": "La", "share": 75}, "added_cations_1e14_per_cm2": {"Ac": 1.81, "La": 5.44}, "method": "Learned potentials made this structure. NEP89 quenched the two films, and PET-MAD relaxed them, and then, with every mass set to 25 u, melted the middle of the stack at 5000 K, held it at 3200 K for 4.5 ps, cooled it to 1400 K in 9 ps and then to 100 K, and relaxed it. r²SCAN at 500 eV (PAW, Γ point, dipole correction) then relaxed it for up to 12 steps, towards 0.12 eV/Å. Atoms tagged 0 stayed where the potentials put them, and those tagged 2 moved as one body. The undoped stacks' and crystalline oxides' values were calculated beforehand in the DFT code, with the same PAW files. A threshold shift is the vacuum step of a blank, which is the same stack with a layer of HfO₂, less this stack's.", "check_against_measurements": "This method missed its check: for six elements, differences between mean shifts were 0.32 V off, where 0.25 was allowed and predicting no change gives 0.44. That supports a large change's direction, and not its size. The other quantities are unchecked. No measured shift was compared for Ac.", "limits": "There is no silicon channel, gate metal or fixed charge, and the layer was put at the interface by hand. The potentials have no explicit long-range electrostatics. PET-MAD's energies favour large dipoles more than r²SCAN's do, so it probably exaggerates differences between layers. The slab's free faces can set its gap. The melt's height is fixed by an assumed volume for each oxide, which the added thickness mostly repeats.", "note": "This is one small glass. Its step scatters from glass to glass by 0.6 to 1.2 V, depending on the layer, so only the mean of many is a prediction. A state's shares are as the DFT code divides it among the atoms, and another division would give other shares.", "zero_of_the_shifts": "The blank only adds HfO₂ to HfO₂, which should shift nothing, yet its vacuum step lies 0.26 ± 0.05 V from that of the stack with no layer, for an unknown cause. So the zero of these shifts is unsure by about that much, and those from the blank were mostly more negative than the measured ones.", "threshold_shift_of_all_cells_V": {"mean": -0.598, "standard_error": 0.068, "cells": 128, "mean_from_the_stack_with_no_layer": -0.333}, "r2SCAN": {"vacuum_step_hafnia_less_silica_eV": -1.569, "slab_gap_eV": 4.293, "highest_filled_state_shares": {"O": 0.95, "Si": 0.02, "Hf": 0.01, "La": 0.02, "Ac": 0.01}, "lowest_empty_state_shares": {"O": 0.39, "Si": 0.0, "Hf": 0.6, "La": 0.0, "Ac": 0.0}, "threshold_shift_V": 0.141, "largest_force_left_eV_per_angstrom": 0.084, "dopants": {"Ac": {"effective_coordination_number": 6.19, "oxygen_bond_angstrom": 2.547, "share_of_its_oxygens_on_Si": 0.25, "share_of_its_oxygens_on_Hf": 0.75}, "La": {"effective_coordination_number": 4.82, "oxygen_bond_angstrom": 2.397, "share_of_its_oxygens_on_Si": 0.56, "share_of_its_oxygens_on_Hf": 0.52}}, "Si_O_Si_bridges": 41, "oxygens_on_one_Si": 14, "O_O_bonds": 0}, "structure_from_the_learned_potentials": {"cell_angstrom": [10.5, 10.5, 30.0], "elements": "O Si Si Si O O O Si O O O Si Si O Si O Si Si Si O Si O O Si O O O Si Si O O O O O Si O O Si O O Si O O O O Si O O Si O O O O Si O Si O O O Si Si O O Si O O O O O O O O O O O O O O O Hf O O O Hf O O O Hf O O Hf O Hf O O O O Hf O O O Hf O O Hf O O Hf Hf Hf O O O Hf O Hf O O O O O Hf Hf Hf Hf O O O Hf Hf O O Hf O O O Hf Hf Hf O Hf O O O O O O La La Ac La O La La O O O Ac O O O O La O", "tags": "00111100000110111001000110100110001110100111110011010100111110001101111012212111111212121221211121122221122121122121221212122111122212221121222111111111111111111111", "positions_angstrom": [[3.377, 3.662, 6.059], [4.443, 4.417, 7.043], [6.875, 6.192, 9.23], [5.677, 1.67, 14.658], [7.403, 4.85, 14.795], [9.443, 7.294, 15.457], [4.053, 10.207, 8.508], [3.452, 9.07, 7.505], [10.32, 10.194, 5.873], [0.429, 7.787, 7.156], [9.6, 4.135, 7.37], [5.109, 9.072, 14.929], [4.748, 0.492, 9.767], [0.727, 4.237, 5.415], [4.308, 3.832, 12.804], [3.51, 0.484, 10.855], [0.119, 6.17, 15.271], [1.226, 7.245, 8.504], [0.24, 4.218, 8.489], [4.238, 3.679, 11.208], [5.361, 7.169, 6.987], [0.87, 9.965, 8.327], [9.397, 2.346, 5.382], [8.277, 7.545, 11.712], [0.896, 1.149, 10.185], [4.699, 8.564, 6.601], [7.751, 1.243, 11.717], [9.644, 3.925, 5.784], [10.428, 0.563, 9.003], [9.862, 7.648, 12.048], [8.992, 0.043, 9.724], [4.219, 6.012, 6.92], [7.773, 5.666, 8.015], [6.551, 6.678, 5.995], [1.92, 0.53, 11.341], [6.148, 4.853, 9.876], [10.324, 3.834, 9.984], [0.819, 9.331, 6.827], [7.273, 1.747, 14.252], [2.749, 7.837, 8.342], [1.814, 3.294, 6.262], [7.822, 9.116, 11.743], [4.856, 2.525, 13.572], [5.002, 0.209, 14.651], [10.084, 1.388, 15.738], [0.828, 8.011, 11.369], [6.019, 4.172, 6.65], [0.948, 5.666, 8.6], [7.702, 10.429, 10.753], [6.188, 10.275, 10.137], [9.992, 1.498, 7.749], [7.538, 6.546, 12.791], [1.41, 1.772, 5.851], [5.044, 3.623, 9.81], [2.364, 9.515, 6.377], [7.235, 5.285, 6.505], [4.423, 8.211, 13.794], [5.323, 2.03, 9.581], [0.526, 7.89, 9.799], [8.028, 2.359, 12.85], [6.942, 5.101, 13.281], [4.112, 3.984, 8.568], [5.928, 7.349, 8.515], [10.37, 1.303, 6.168], [7.852, 6.903, 10.293], [1.784, 1.547, 12.588], [1.483, 3.366, 7.86], [4.207, 8.851, 16.323], [1.338, 9.536, 11.716], [7.318, 3.77, 12.401], [1.925, 6.938, 11.809], [8.346, 4.826, 5.389], [7.816, 4.906, 17.544], [3.381, 5.391, 22.801], [10.38, 0.14, 22.798], [8.565, 1.394, 20.932], [6.879, 7.918, 22.61], [1.526, 3.85, 20.298], [6.907, 7.05, 18.821], [3.146, 8.074, 20.512], [2.645, 3.574, 16.481], [1.764, 1.405, 20.835], [3.694, 1.933, 18.65], [10.381, 3.917, 24.186], [8.902, 9.146, 20.22], [8.629, 2.623, 24.558], [5.125, 7.155, 20.853], [1.63, 1.253, 23.08], [9.917, 3.778, 18.66], [5.129, 7.875, 24.566], [3.381, 3.915, 24.183], [10.371, 1.078, 19.008], [5.132, 1.252, 23.08], [1.415, 9.246, 20.688], [1.632, 6.708, 20.936], [6.425, 4.58, 19.886], [3.379, 2.664, 22.597], [8.441, 0.255, 19.056], [5.131, 1.883, 20.952], [1.634, 5.063, 24.617], [3.38, 0.137, 22.795], [8.63, 6.509, 23.098], [1.629, 2.623, 24.551], [3.389, 7.024, 18.807], [8.503, 5.277, 19.36], [8.63, 10.32, 24.614], [10.381, 5.393, 22.805], [7.062, 8.163, 20.514], [10.379, 9.172, 24.193], [1.702, 0.08, 19.133], [2.432, 0.248, 17.173], [5.13, 2.622, 24.552], [10.373, 2.668, 22.599], [2.093, 8.796, 16.588], [5.131, 5.062, 24.616], [10.44, 7.845, 20.426], [10.371, 7.919, 22.611], [8.628, 7.876, 24.572], [6.538, 9.845, 19.63], [6.879, 2.666, 22.598], [10.377, 4.863, 16.199], [8.63, 1.256, 23.083], [6.948, 2.734, 20.513], [5.132, 6.504, 23.094], [6.882, 3.915, 24.186], [8.574, 6.734, 20.99], [3.612, 9.753, 19.5], [3.858, 4.348, 19.214], [4.32, 3.478, 17.335], [3.38, 9.171, 24.189], [6.882, 5.391, 22.802], [1.631, 10.318, 24.611], [10.346, 2.713, 20.373], [5.129, 10.318, 24.612], [1.628, 7.876, 24.564], [8.632, 5.064, 24.618], [5.125, 5.956, 19.055], [3.277, 2.781, 20.469], [6.88, 9.17, 24.192], [10.063, 6.532, 18.94], [1.63, 6.505, 23.094], [6.881, 0.138, 22.798], [3.378, 7.916, 22.609], [8.705, 3.902, 20.823], [8.275, 10.045, 17.241], [6.667, 8.774, 15.239], [7.166, 1.855, 18.678], [7.224, 6.67, 16.276], [8.77, 3.19, 16.427], [1.75, 1.542, 15.102], [0.668, 3.863, 12.066], [5.271, 5.134, 13.191], [5.102, 0.109, 18.003], [2.891, 6.535, 13.757], [5.476, 2.214, 16.182], [1.124, 9.582, 15.111], [0.519, 5.665, 13.798], [1.445, 5.24, 18.219], [0.973, 8.839, 18.241], [2.835, 4.185, 13.304], [1.564, 6.845, 15.912], [5.087, 5.356, 17.113], [9.147, 9.774, 15.243], [9.544, 2.66, 13.215]]}, "structure_after_r2SCAN": {"cell_angstrom": [10.5, 10.5, 30.0], "elements": "O Si Si Si O O O Si O O O Si Si O Si O Si Si Si O Si O O Si O O O Si Si O O O O O Si O O Si O O Si O O O O Si O O Si O O O O Si O Si O O O Si Si O O Si O O O O O O O O O O O O O O O Hf O O O Hf O O O Hf O O Hf O Hf O O O O Hf O O O Hf O O Hf O O Hf Hf Hf O O O Hf O Hf O O O O O Hf Hf Hf Hf O O O Hf Hf O O Hf O O O Hf Hf Hf O Hf O O O O O O La La Ac La O La La O O O Ac O O O O La O", "tags": "00111100000110111001000110100110001110100111110011010100111110001101111012212111111212121221211121122221122121122121221212122111122212221121222111111111111111111111", "positions_angstrom": [[3.377, 3.662, 6.059], [4.443, 4.417, 7.043], [6.88, 6.197, 9.229], [5.816, 1.67, 14.635], [7.498, 4.801, 14.733], [9.623, 7.283, 15.464], [4.053, 10.207, 8.508], [3.452, 9.07, 7.505], [10.32, 10.194, 5.873], [0.429, 7.787, 7.156], [9.6, 4.135, 7.37], [5.314, 9.065, 14.893], [4.762, 0.493, 9.754], [0.727, 4.237, 5.415], [4.368, 3.824, 12.811], [3.53, 0.484, 10.845], [0.302, 6.169, 15.246], [1.226, 7.245, 8.504], [0.24, 4.218, 8.489], [4.291, 3.639, 11.218], [5.361, 7.169, 6.987], [0.87, 9.965, 8.327], [9.397, 2.346, 5.382], [8.296, 7.556, 11.696], [0.912, 1.157, 10.166], [4.699, 8.564, 6.601], [7.797, 1.261, 11.64], [9.644, 3.925, 5.784], [10.428, 0.563, 9.003], [9.881, 7.673, 12.032], [9.004, 0.011, 9.696], [4.219, 6.012, 6.92], [7.773, 5.666, 8.015], [6.551, 6.678, 5.995], [1.939, 0.543, 11.313], [6.149, 4.858, 9.863], [10.328, 3.833, 9.981], [0.819, 9.331, 6.827], [7.378, 1.747, 14.158], [2.749, 7.837, 8.342], [1.814, 3.294, 6.262], [7.828, 9.119, 11.718], [4.897, 2.52, 13.615], [5.132, 0.212, 14.67], [10.289, 1.389, 15.631], [0.838, 8.03, 11.333], [6.019, 4.172, 6.65], [0.948, 5.666, 8.6], [7.716, 10.422, 10.721], [6.199, 10.274, 10.118], [9.992, 1.498, 7.749], [7.58, 6.544, 12.776], [1.41, 1.772, 5.851], [5.064, 3.616, 9.798], [2.364, 9.515, 6.377], [7.235, 5.285, 6.505], [4.586, 8.23, 13.761], [5.339, 2.027, 9.542], [0.493, 7.898, 9.775], [8.087, 2.383, 12.758], [6.999, 5.084, 13.24], [4.112, 3.984, 8.568], [5.928, 7.349, 8.515], [10.37, 1.303, 6.168], [7.869, 6.904, 10.281], [1.833, 1.564, 12.556], [1.483, 3.366, 7.86], [4.478, 8.79, 16.315], [1.339, 9.555, 11.691], [7.327, 3.77, 12.318], [1.976, 6.979, 11.714], [8.346, 4.826, 5.389], [8.055, 4.93, 17.464], [3.637, 5.451, 22.744], [10.636, 0.2, 22.741], [8.811, 1.434, 20.882], [7.136, 7.978, 22.554], [1.769, 3.854, 20.221], [7.13, 7.101, 18.739], [3.4, 8.094, 20.456], [2.943, 3.553, 16.451], [2.026, 1.434, 20.794], [3.978, 1.946, 18.615], [10.637, 3.977, 24.13], [9.158, 9.16, 20.121], [8.885, 2.683, 24.502], [5.374, 7.172, 20.806], [1.887, 1.314, 23.024], [10.142, 3.78, 18.597], [5.386, 7.936, 24.51], [3.637, 3.976, 24.127], [10.624, 1.087, 18.968], [5.388, 1.313, 23.024], [1.673, 9.276, 20.67], [1.882, 6.738, 20.881], [6.683, 4.621, 19.816], [3.635, 2.724, 22.541], [8.68, 0.296, 19.017], [5.392, 1.93, 20.918], [1.89, 5.123, 24.561], [3.637, 0.198, 22.738], [8.887, 6.569, 23.041], [1.886, 2.683, 24.495], [3.633, 7.074, 18.727], [8.761, 5.294, 19.274], [8.887, 10.38, 24.558], [10.638, 5.453, 22.749], [7.323, 8.179, 20.442], [10.636, 9.233, 24.137], [1.956, 0.093, 19.124], [2.714, 0.2, 17.178], [5.387, 2.682, 24.496], [10.629, 2.728, 22.543], [2.356, 8.756, 16.615], [5.387, 5.122, 24.56], [10.704, 7.872, 20.331], [10.628, 7.98, 22.555], [8.884, 7.937, 24.516], [6.8, 9.886, 19.612], [7.135, 2.726, 22.542], [10.592, 4.824, 16.119], [8.886, 1.316, 23.027], [7.198, 2.788, 20.457], [5.389, 6.565, 23.038], [7.138, 3.975, 24.129], [8.832, 6.768, 20.927], [3.875, 9.79, 19.506], [4.108, 4.383, 19.187], [4.599, 3.482, 17.318], [3.637, 9.231, 24.133], [7.139, 5.451, 22.746], [1.888, 10.378, 24.555], [10.594, 2.746, 20.306], [5.386, 10.378, 24.556], [1.884, 7.937, 24.508], [8.889, 5.124, 24.562], [5.362, 5.989, 18.995], [3.537, 2.807, 20.412], [7.137, 9.231, 24.136], [10.307, 6.544, 18.868], [1.887, 6.566, 23.038], [7.138, 0.198, 22.741], [3.634, 7.976, 22.553], [8.96, 3.944, 20.772], [8.427, 10.15, 17.189], [6.886, 8.806, 15.141], [7.413, 1.91, 18.632], [7.382, 6.67, 16.19], [8.946, 3.17, 16.336], [2.024, 1.514, 15.072], [0.745, 3.882, 12.046], [5.329, 5.13, 13.174], [5.362, 0.103, 17.955], [2.998, 6.602, 13.646], [5.734, 2.213, 16.165], [1.379, 9.534, 15.14], [0.64, 5.746, 13.733], [1.693, 5.231, 18.137], [1.212, 8.82, 18.263], [2.901, 4.199, 13.304], [1.759, 6.834, 15.873], [5.328, 5.375, 17.068], [9.393, 9.778, 15.23], [9.588, 2.723, 13.124]]}, "run_times": ["melt and quench of 2 cells with the learned potential PET-MAD, 64 runs (164 atoms): 1,995 to 6,386 s each on 4 vCPUs (AMD EPYC, Intel Xeon).", "r²SCAN relaxation, 128 runs (164 atoms): 280 to 3,078 s each on 16 vCPUs (AMD EPYC, Intel Xeon).", "HSE06 single point, 4 runs (164 atoms): 790 to 1,304 s each on 16 vCPUs (AMD EPYC, Intel Xeon)."]}